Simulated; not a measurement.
{"formula": "Au0.238Pt0.762Al2", "space_group": "Fm-3m", "property": "random alloy", "of": {"alloy": "Au1-xPtxAl2", "x": 0.762}, "method": {"name": "r²SCAN on a special quasirandom cell of 63 atoms, at 0 K and without the entropy of mixing", "program": "The DFT code, and icet 4.0 for the arrangement", "known_error": "We have no test on such alloys, and in our tests on eight alloys of two metals, the mixing energy missed the measured or fitted one by 17 meV per atom on average, and by 48 in Cu–Au."}, "notes": ["Neither end member was found to have moments, and the cell was calculated without spin.", "The distances are means over each shared site's 8 nearest atoms.", "The formation energy is relative to fcc Au, fcc Pt and fcc Al."], "values": {"mixing_energy_meV_per_atom": -4.6, "interaction_parameter_eV_per_shared_site": -0.077, "formation_energy_eV_per_atom": -0.855, "density_g_per_cm3": 7.94, "volume_Å3_per_atom": 17.4, "volume_above_vegards_law_percent": 0.1, "mean_nearest_neighbour_distances_Å": {"Au–Al": 2.61, "Pt–Al": 2.55}}, "structure": {"cell": {"a": 5.932}, "sites": [[{"Au": 0.238, "Pt": 0.762}, "4a", 0, 0, 0], ["Al", "8c", 0.25, 0.25, 0.25]], "relaxed_in": "r²SCAN", "starting_structure": "one between the relaxed AuAl2 and PtAl2, both begun in the structure of AuAl2, which is a measured one from the Crystallography Open Database"}, "ground_state": {"method": "r²SCAN", "program": "dft", "energy_above_hull_meV_per_atom": 1}, "notes_on_the_results": {"notes": ["Among measured and predicted phases the hull is of PtAl2 (Fm-3m) and PtAuAl4 (P4/mmm), and lies 6 meV per atom below the end members in this structure, from which the mixing energy is taken.", "The mixing energy takes the end members on the cell's own k-points, and would be −4.4 meV per atom with them on their usual meshes. In our tests on small cells of metals, the k-points left errors of up to 4 meV per atom in the mixing energy.", "The structure is the supercell's average, in AuAl2's symmetry, and the atoms lie up to 0.07 Å from its sites. A learned potential took the relaxation's first steps, and DFT finished it."]}, "run_times": {"this_property": ["r²SCAN single point, 4 runs (3 atoms): from 3 s (8×8×8 k-mesh, light settings) to 5 s (6×6×6 k-mesh, spin-polarised) on 4 vCPUs (AMD EPYC), summing to 15 s.", "r²SCAN relaxation, 2 runs (3 atoms): 6 s (9×9×9 k-mesh, 5 steps) and 7 s (16×16×16 k-mesh, 4 steps) on 4 vCPUs (AMD EPYC).", "r²SCAN single point with band energies (3 atoms, 9×9×9 k-mesh, bands at 145 k-points): 4 s on 4 vCPUs (AMD EPYC).", "r²SCAN single point with density of states (3 atoms, 14×14×14 k-mesh): 5 s on 4 vCPUs (AMD EPYC).", "r²SCAN+SOC single point with density of states (3 atoms, 14×14×14 k-mesh): 4 s on 16 vCPUs (AMD EPYC).", "The learned potential PET-MAD, first guess at the structure, which DFT may not use (3 atoms): 12 s on 4 vCPUs (AMD EPYC).", "r²SCAN single point, 6 runs (3 atoms): from 2 s (9×9×9 k-mesh, spin-polarised, light settings) to 39 s (2,100 k-points) on 4 vCPUs (Intel Xeon), summing to 89 s.", "r²SCAN single point (63 atoms, 100 k-points): 5.9 min on 16 vCPUs (Intel Xeon).", "r²SCAN relaxation (3 atoms, 9×9×9 k-mesh, 5 steps): 8 s on 4 vCPUs (Intel Xeon).", "r²SCAN relaxation (3 atoms, 16×16×16 k-mesh, 4 steps): 3 s on one H100 GPU.", "r²SCAN relaxation (63 atoms, 48 k-points, 4 steps): 3.3 min on 16 vCPUs (Intel Xeon).", "r²SCAN single point with band energies (3 atoms, 1,024 k-points, bands at 145 k-points): 3 s on 4 vCPUs (AMD EPYC 9R45).", "The learned potential PET-MAD, relaxations of the shaken end members, with the choice of their supercell (63 atoms): 29 s on 4 vCPUs (AMD EPYC).", "icet and the learned potential PET-MAD, search for a special quasirandom structure, and its relaxation to start DFT from (63 atoms): 26 s on 4 vCPUs (AMD EPYC).", "Together these used 2.7 vCPU-hours and 3 s of an H100.", "Of these, the runs added for a random alloy's supercell (methods run: r²SCAN, a learned potential) used 2.7 vCPU-hours and 3 s of an H100.", "A calculation may also rest on runs that weren't added for it.", "Its runs, timed or not, include those on its pure end members."]}}